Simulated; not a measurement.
{"formula": "InAlSb2", "space_group": "I-42d", "property": "lattice thermal conductivity", "of": {"temperature_K": 300}, "method": {"name": "the phonons' Boltzmann equation with three-phonon, four-phonon and isotope scattering, and wave-like tunnelling between branches, on forces from r²SCAN+rVV10", "program": "The DFT code, phono3py 4.13 and FourPhonon 1.3, with our own scripts for the force constants", "known_error": "In our test of r²SCAN near 300 K on 44 crystals that are bonded in three dimensions, it lay typically 13% above single crystals' measured values and 50% above polycrystals', and one in ten was off by a factor of 2."}, "notes": ["In and Al are ordered here on sites with like surroundings, over which a real sample may mix them at random. The conductivity is the ordered model's. Scattering by disorder is left out, so the disordered alloy's may be several times lower, above all where it mixes unlike masses.", "The conductivity is a mean over directions, for the perfect lattice as it is at 0 K, whether or not that survives to this temperature.", "The force constants were fitted to the forces in 140 randomly displaced supercells, with Born charges found by perturbation theory with r²SCAN.", "The strongest bonds set the cubic forces' share, which says little of a loosely held atom.", "The carriers' medians are weighted by the heat that each mode carries, and that of the free path needn't be the product of the other two. These medians follow whichever modes still carry the heat, so more scattering can raise them.", "Branches are counted from the lowest at each wavevector.", "The phonons' mesh has 1,210 wavevectors, and a listed mode's share of the heat is that of all its equivalent wavevectors together. The modes nearest Γ also stand for the longer waves that the mesh misses, so their shares, and those of the lowest frequencies, depend on the mesh. The four-phonon rates are sampled at random, so the lifetime and share of a mode that is scattered mostly that way can be far off.", "Tunnelling between branches is in the conductivity, and is left out of the shares of the heat and of the medians. Tunnelling isn't calculated again for any figure in grains, with one isotope or without four-phonon scattering.", "The grains' walls are taken to scatter every phonon.", "Wavevectors q are in the reciprocal axes of the conventional cell.", "The values leave out spin–orbit coupling.", "The remaining notes are on the crystal's structure and ground state.", "Without spin–orbit coupling, a narrow gap in r²SCAN+rVV10 of a compound of Sb, Te, Hg or Tl can be too wide as well as too narrow.", "With spin–orbit coupling a gap in r²SCAN+rVV10 is usually too narrow, so it needn't be nearer the real one than the gap without."], "values": {"conductivity_W_per_m_K": 15, "conductivity_by_axis_W_per_m_K": {"a": 15, "b": 15, "c": 14}, "isotopically_pure_conductivity_W_per_m_K": 15, "conductivity_in_100_nm_grains_W_per_m_K": 4.3, "lattice_thermal_diffusivity_mm2_per_s": 12, "isochoric_heat_capacity_MJ_per_m3_K": 1.23, "heat_carriers": {"median_free_path_nm": 670, "median_speed_km_per_s": 2.1, "median_lifetime_ps": 280, "percent_of_heat_capacity_that_carries_half_the_heat": 0.52}, "frequency_below_which_heat_is_carried_cm-1": {"50%": 27, "90%": 70}, "percent_of_heat_by_frequency_cm-1": {"0 to 20": 27, "20 to 30": 31, "30 to 40": 17, "40 to 50": 7, "50 to 60": 4, "60 to 70": 3, "70 to 80": 3, "80 to 90": 2, "90 to 100": 1, "over 100": 4}, "percent_of_heat_by_branch": {"1": 31, "2": 29, "3": 22, "4": 2, "5": 3, "6": 3, "7 to 24": 11}, "modes_that_carry_the_most_heat": [{"branch": 3, "at": "q = (1/11, 0, 0)", "equivalent_wavevectors": 4, "frequency_cm-1": 19, "speed_km_per_s": 3.9, "lifetime_ps": 660, "percent_of_heat": 6.3}, {"branch": 2, "at": "q = (1/11, 0, 1/5)", "equivalent_wavevectors": 8, "frequency_cm-1": 18, "speed_km_per_s": 2.5, "lifetime_ps": 580, "percent_of_heat": 4.3}, {"branch": 3, "at": "q = (1/11, 0, 1/5)", "equivalent_wavevectors": 8, "frequency_cm-1": 30, "speed_km_per_s": 3.9, "lifetime_ps": 230, "percent_of_heat": 4.2}, {"branch": 1, "at": "q = (1/11, 0, 0)", "equivalent_wavevectors": 4, "frequency_cm-1": 12, "speed_km_per_s": 2.5, "lifetime_ps": 760, "percent_of_heat": 3.0}, {"branch": 3, "at": "q = (0, 0, 1/5)", "equivalent_wavevectors": 2, "frequency_cm-1": 20, "speed_km_per_s": 3.8, "lifetime_ps": 500, "percent_of_heat": 2.6}, {"branch": 1, "at": "q = (2/11, 1/11, 1/5)", "equivalent_wavevectors": 16, "frequency_cm-1": 24, "speed_km_per_s": 2.0, "lifetime_ps": 370, "percent_of_heat": 2.6}, {"branch": 3, "at": "q = (1/11, 1/11, 0)", "equivalent_wavevectors": 4, "frequency_cm-1": 28, "speed_km_per_s": 4.0, "lifetime_ps": 280, "percent_of_heat": 2.6}, {"branch": 2, "at": "q = (1/11, 0, 0)", "equivalent_wavevectors": 4, "frequency_cm-1": 12, "speed_km_per_s": 2.4, "lifetime_ps": 620, "percent_of_heat": 2.4}], "heat_capacity_weighted_anharmonic_linewidth_percent_of_frequency": 0.6, "cubic_forces_at_classical_thermal_displacements_percent_of_harmonic": 18, "four_phonon_percent_of_heat_carrying_phonons_scattering": 15, "tunnelling_percent_of_conductivity": 1}, "structure": {"cell": {"a": 6.335, "c": 12.634}, "sites": [["In", "4a", 0, 0, 0], ["Al", "4b", 0, 0, 0.5], ["Sb", "8d", 0.271, 0.25, 0.125]], "relaxed_in": "r²SCAN+rVV10", "starting_structure": "a calculated one from the Alexandria database"}, "ground_state": {"method": "r²SCAN+rVV10", "program": "dft", "energy_above_hull_meV_per_atom": 0, "magnetic_order": "none"}, "notes_on_the_results": {"notes": ["The conductivity would be 20% higher without four-phonon scattering, and unchanged in the relaxation-time approximation.", "Our own correction for the longest sound waves, which phono3py's mesh samples poorly, gives 15% of the conductivity.", "A separate calculation of its harmonic spectrum, by frozen waves, found no imaginary mode at its own wavevectors."]}, "run_times": {"this_property": ["Drawing of randomly displaced supercells: 1 s on 4 vCPUs (Intel Xeon).", "r²SCAN+rVV10 single point, 128 runs: from 6 s (24 atoms, 12 k-points) to 21 s (40 atoms, 16 k-points) on 16 vCPUs, summing to 23 min.", "r²SCAN+rVV10 single point, 16 runs (24 atoms, 9 k-points): 17 to 27 s each on 4 vCPUs, summing to 5.5 min.", "r²SCAN DFPT permittivity and Born charges with their ground state (8 atoms, 5×5×5 k-mesh, 5×5×5 k-mesh for the density and further k-points of its own for the field's response): 32 s on 16 vCPUs (AMD EPYC).", "phono3py and FourPhonon, phonon Boltzmann transport with three-phonon scattering and randomly sampled four-phonon processes, after a fit of force constants to given forces (8 atoms, 1,210 three-phonon q-points): 2.5 min on 16 vCPUs (AMD EPYC).", "Together these used 7.3 vCPU-hours."]}}